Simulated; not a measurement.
{"material": "A free film of polar orthorhombic (Pca2₁) HfO2 with (010) faces, 6 layers of cations thick, at its crystal's own lattice, with 2 × (NH3 taken up) on each face of the cell", "series": ["A free film of polar orthorhombic (Pca2₁) HfO2 with (010) faces, 6 layers of cations thick, at its crystal's own lattice, with both faces ended alike. What changes is the ending.", "A free film of HfO2 with faces that come from the fluorite cube's {100}, 6 layers of cations thick, at its crystal's own lattice, with 2 × (NH3 taken up) on each face of the cell. What changes is the phase and its face.", "A free film of polar orthorhombic (Pca2₁) HfO2 with (010) faces, 6 layers of cations thick, at its crystal's own lattice, with n × (NH3 taken up) on each face of the cell. What changes is the number n.", "A free film of a compound in the phase polar orthorhombic (Pca2₁) with (010) faces, 6 layers of cations thick, at its crystal's own lattice, with 2 × (NH3 taken up) on each face of the cell. What changes is the compound."], "method": "Plane-wave PAW DFT in VASP 6.6.1, with static nuclei and a 600 eV cutoff, on a neutral periodic film of Hf12O24H12N4 with 14 Å of vacuum and a dipole correction. It was cut from the crystal's r²SCAN+rVV10 structure (indexed on a cell of 5.225, 5.015 and 5.038 Å at 90.0°, 90.0° and 90.0°), with a face of 5.038 × 5.225 Å at 90.0°. Energies are on a 2×2 k-mesh that is shifted off Γ. Levels are on a 2×2 one with Γ, which can miss a band's edge, and so are HSE06's energies, as differences from r²SCAN+rVV10's. One-shot HSE06 is HSE06's energy and levels on r²SCAN+rVV10's orbitals, without self-consistency. There is no vibrational energy, substrate or electrode. The learned potential PET-MAD, with an electrostatic term of ours, relaxed 881 arrangements of a face on 2 cuts of the crystal, with the inside held, and then 54 whole films. It also relaxed 8 starts made from the forms that like films take at another thickness or strain, in a smaller cell or in a like compound. This film comes from such a start. With steps from PET-MAD, r²SCAN+rVV10 relaxed 7 structures, and this is the lowest that keeps the phase. The others ended +0.31, +0.61, +0.66, +0.88, +0.95 and +1.02 eV from it. No larger cell was searched, and no other phase unless this film or a like one fell into it. Every atom was free, with no symmetry. The other functionals' values are single points on that structure and on its crystal's. By our own marks, a film keeps its phase if at most a twentieth of its middle layers' bonds break, as few are new, and as vectors they lie within 0.35 Å of the crystal's on average. A bond that moves by over 1.2 Å counts as broken.", "known_errors": ["r²SCAN+rVV10's adsorption energies of water, with no vibrations, against 10 heats measured on oxides' powders: 39% off on average (our mark is 25%), and 10 are too large in size; the changes between them are 59% off (mark 50%), and 26 of 33 go the right way. This missed our marks.", "r²SCAN+rVV10's adsorption energies of water and ammonia, with no vibrations, against 6 from thermal desorption off single faces of TiO2 and MgO: 24% off on average (our mark is 25%), and 5 are too large in size; the changes between them are 40% off (mark 50%), and 6 of 6 go the right way. This met our marks.", "r²SCAN+rVV10's surface energies with water, against 7 measured on powders: 62% off on average (our mark is 25%), and 0 are too large in size; the changes between them are 92% off (mark 50%), and 13 of 17 go the right way. This missed our marks.", "The crystals' ionisation energies in HSE06, one-shot or self-consistent, against 9 from photoemission on oxides and GaN: 7% off on average (our mark is 10%), and 3 are too large in size; the changes between them are 71% off (mark 50%), and 24 of 27 go the right way. This missed our marks.", "A search with twice the effort, from another seed, found a lower form, by over 0.02 J/m², in 3 of 34 films with an ending or moved ions that keep their phase. The largest gain was 0.09 J/m², or 8% of their mean surface energy.", "The records give the forms so found, but a film with no such start may have missed as much.", "With hydrogen on the faces, the levels depend on which of several nearly tied arrangements is lowest. In 33 of our first 94 watered films with several forms, those within 0.1 eV of each other differed by over 0.5 eV in the vacuum's step, and by up to 1.9 eV, or 30% of an ionisation energy.", "In PBEsol, Quantum ESPRESSO's energies for each area differ from VASP's by 1.1% on average, in 82 of our bare films.", "On average over the 348 of our bare HfO2 films that had both, one-shot HSE06 differs from self-consistent HSE06 by 0.3% in the energy for each area, +0.05 eV (+0.6%) in the ionisation energy and +0.13 eV (+2.5%) in the gap.", "Another code, our DFT code, with its own PAW files, puts the polar, antipolar and tetragonal crystals' r²SCAN+rVV10 energies over the monoclinic's within 2.1 meV per cation of VASP's, and within 3.5%."], "doubts": ["Some of these results are doubtful; see the notes after them."], "thickness_at_the_crystal's_density_nm": 1.5, "r²SCAN+rVV10_phase": "Of the 40 bonds that its middle has as cut, it has broken 0, and it has made 0 new. As vectors they lie 0.04 Å from the crystal's. The coordination there is 6.9. So it keeps its phase.", "energies": {"about": "The film's energy over that of its crystal and the gases, for the area of its two faces, so it's their mean. The cell takes up 4 NH3, as free molecules at 0 K.", "surface_energy_J_per_m2": {"r²SCAN+rVV10": 0.513, "r²SCAN": 0.509, "PBEsol": 0.337, "LDA": 0.03, "one-shot HSE06": 0.619, "HSE06": 0.611, "spread_as_percent_of_the_main_value": 115}, "the_compound's_usual_phase": "monoclinic (P2₁/c)", "the_film's_energy_over_that_phase's_crystal_and_the_gases_meV_per_cation": {"r²SCAN+rVV10": 185.3, "r²SCAN": 201.1, "PBEsol": 152.3, "LDA": 56.7, "one-shot HSE06": 241.3, "HSE06": 239.7}, "its_own_crystal's_part_of_that_meV_per_cation": {"r²SCAN+rVV10": 44.8, "r²SCAN": 61.7, "PBEsol": 60.0, "LDA": 48.6, "one-shot HSE06": 71.9, "HSE06": 72.4}, "coverage": "7.60 × (NH3 taken up) per nm²", "energy_of_the_change_from_the_bare_film_eV": {"for": "each (NH3 taken up)", "r²SCAN+rVV10": -1.492, "r²SCAN": -1.291, "PBEsol": -1.296, "LDA": -1.726, "one-shot HSE06": -1.08, "HSE06": -1.082, "methods_agree_on_the_sign": "yes"}}, "r²SCAN+rVV10_stress": {"about": "The film's stress beyond its crystal's, as the mean of its two faces. It's positive where a face would shrink, and x is along the cell's first axis.", "surface_stress_N_per_m": {"xx": -1.82, "yy": -0.41, "xy": 0.01}}, "r²SCAN+rVV10_polarisation": {"cations'_mean_shift_against_the_anions_along_x_y_and_the_normal_A": {"in_the_crystal": [-0.287, 0.0, 0.0], "in_the_film's_middle": [-0.297, 0.0, 0.0]}, "about_that_shift": "The film's is the crystal's, plus the mean change in each middle cation's offset from the centre of the 8 anions that are its nearest in the unstrained crystal.", "that_shift_in_the_middle_along_the_crystal's_as_percent_of_it": 103}, "levels_eV": {"the_top's_vacuum_over_the_bottom's": {"r²SCAN+rVV10": -0.01, "r²SCAN": -0.01, "PBEsol": -0.01, "LDA": -0.01, "HSE06": -0.01}, "about_the_edges": "Against the vacuum beside each face. The film's own edges are its last filled and first empty levels, wherever in the film they lie. The crystal's edges are those of the bulk, placed by the mean potential at the middle layers' cations, so they leave out surface states and confinement.", "the_film's_own_edges": {"r²SCAN+rVV10": {"top": {"ionisation_energy": 4.56, "electron_affinity": 0.44}, "bottom": {"ionisation_energy": 4.57, "electron_affinity": 0.45}, "gap": 4.12}, "one-shot HSE06": {"top": {"ionisation_energy": 5.31, "electron_affinity": 0.56}, "bottom": {"ionisation_energy": 5.31, "electron_affinity": 0.57}, "gap": 4.74}, "HSE06": {"top": {"ionisation_energy": 5.22, "electron_affinity": 0.57}, "bottom": {"ionisation_energy": 5.23, "electron_affinity": 0.58}, "gap": 4.65}}, "the_crystal's_edges": {"r²SCAN+rVV10": {"top": {"ionisation_energy": 4.51, "electron_affinity": -0.49}, "bottom": {"ionisation_energy": 4.52, "electron_affinity": -0.49}, "gap": 5.01}, "one-shot HSE06": {"top": {"ionisation_energy": 5.27, "electron_affinity": -1.0}, "bottom": {"ionisation_energy": 5.28, "electron_affinity": -1.0}, "gap": 6.27}, "HSE06": {"top": {"ionisation_energy": 5.19, "electron_affinity": -0.99}, "bottom": {"ionisation_energy": 5.19, "electron_affinity": -0.99}, "gap": 6.18}}, "change_in_the_crystal's_ionisation_energy_from_the_bare_film_as_the_faces'_mean": {"r²SCAN+rVV10": -3.33, "one-shot HSE06": -3.34, "HSE06": -3.41, "methods_agree_on_the_sign": "yes"}}, "r²SCAN+rVV10_structure": {"about": "Coordinations are Hoppe's effective ones, with their weighted bond lengths. An anion's charge is Bader's, with its hydrogens'. A face's anions are those down to 1.2 Å under its outer layer of cations.", "space_group_within_0.05_A": "Pca2_1", "its_cut_leaves_two_like_faces": true, "the_crystal": {"coordination": 6.8, "bond_A": 2.131, "bader_charge_e": 2.66, "anions": ["4 O on 3 cations at 2.10 Å, -1.32 e", "4 O on 4 cations at 2.17 Å, -1.34 e"]}, "layers_of_cations_from_the_top": {"coordination": [6.7, 6.8, 6.9, 6.9, 6.8, 6.7], "bond_A": [2.14, 2.128, 2.134, 2.134, 2.128, 2.14], "bader_charge_e": [2.6, 2.65, 2.66, 2.66, 2.65, 2.6]}, "spacings_between_them_A": [2.267, 2.689, 2.315, 2.689, 2.267], "their_changes_from_the_crystal's_percent": [-2.6, 0.1, -0.6, 0.1, -2.6], "each_face's_anions_and_any_foreign_ones_inside": {"top": ["2 NH3 on 1 cation at 2.32 Å, +0.04 e", "2 O on 2 cations at 2.05 Å, -1.30 e", "2 O on 4 cations at 2.20 Å, -1.35 e"], "bottom": ["2 NH3 on 1 cation at 2.32 Å, +0.04 e", "2 O on 2 cations at 2.05 Å, -1.30 e", "2 O on 4 cations at 2.20 Å, -1.35 e"]}, "cell_A": [[5.038, 0.0, 0.0], [0.0, 5.225, 0.0], [0.0, 0.0, 31.8]], "fractional_positions": {"H": "0.8203 0.0257 0.7799; 0.3205 0.4712 0.7799; 0.9266 0.2963 0.7565; 0.4265 0.2005 0.7565; 0.0943 0.0164 0.7507; 0.5944 0.4803 0.7507; 0.5944 0.9802 0.2493; 0.0943 0.5163 0.2493; 0.4266 0.7003 0.2435; 0.9266 0.7961 0.2434; 0.3205 0.9709 0.2201; 0.8203 0.5255 0.2201", "N": "0.9108 0.1021 0.7544; 0.4109 0.3948 0.7544; 0.4109 0.8946 0.2456; 0.9109 0.6019 0.2456", "O": "0.8881 0.6287 0.7229; 0.3881 0.8684 0.7229; 0.9955 0.2300 0.6655; 0.4955 0.2671 0.6655; 0.4959 0.7423 0.6479; 0.9959 0.7548 0.6479; 0.6210 0.1254 0.5910; 0.1210 0.3717 0.5910; 0.1253 0.8730 0.5662; 0.6253 0.6242 0.5662; 0.5025 0.2598 0.5069; 0.0025 0.2372 0.5069; 0.0025 0.7372 0.4931; 0.5025 0.7598 0.4931; 0.6253 0.1241 0.4338; 0.1253 0.3729 0.4338; 0.1210 0.8716 0.4090; 0.6210 0.6253 0.4090; 0.4959 0.2422 0.3521; 0.9959 0.2546 0.3521; 0.9955 0.7299 0.3345; 0.4956 0.7670 0.3345; 0.3881 0.3682 0.2771; 0.8882 0.1286 0.2771", "Hf": "0.2362 0.5551 0.6923; 0.7362 0.9419 0.6923; 0.2492 0.0392 0.6210; 0.7491 0.4580 0.6210; 0.2538 0.5341 0.5364; 0.7538 0.9630 0.5364; 0.7538 0.4630 0.4636; 0.2538 0.0341 0.4636; 0.7491 0.9579 0.3790; 0.2492 0.5391 0.3790; 0.2362 0.0549 0.3077; 0.7363 0.4418 0.3077"}}, "notes_on_the_results": {"doubts": ["The first empty level of the film lies so near the vacuum's that it may be a state of the vacuum.", "The bare film that its change counts from is only metastable, 0.44 J/m² over one that has left the phase, in r²SCAN+rVV10."]}, "run_times": ["a crystal's r²SCAN+rVV10 relaxation in VASP, with steps from PET-MAD (12 atoms): 430 s on 8 vCPUs (AMD EPYC).", "a search of the faces with the learned potential PET-MAD, 7 runs (36 to 52 atoms): 121 to 435 s each on 16 vCPUs (AMD EPYC, Intel Xeon).", "a film's r²SCAN+rVV10 relaxation in VASP, with steps from PET-MAD, 17 runs (36 to 52 atoms): 285 to 1,115 s each on 16 vCPUs (AMD EPYC, Intel Xeon).", "relaxations with the learned potential PET-MAD, 10 runs (36 to 52 atoms): 22 to 92 s each on 8 vCPUs (AMD EPYC, Intel Xeon).", "a film's single points in VASP, in r²SCAN+rVV10, r²SCAN, PBEsol and the LDA, with Bader's charges by critic2, 2 runs (36 to 52 atoms): 494 to 838 s each on 16 vCPUs (AMD EPYC).", "a film's one-shot HSE06 single point in VASP, after one in r²SCAN+rVV10, 2 runs (36 to 52 atoms): 344 to 480 s each on 16 vCPUs (AMD EPYC).", "a film's HSE06 single point in VASP, after one in r²SCAN+rVV10, 2 runs (36 to 52 atoms): 1,395 to 2,424 s each on 32 vCPUs (AMD EPYC, Intel Xeon).", "a crystal's single points in VASP, in r²SCAN+rVV10, r²SCAN, PBEsol and the LDA, with Bader's charges by critic2, 2 runs (12 atoms): 212 to 257 s each on 8 vCPUs (AMD EPYC).", "a crystal's one-shot HSE06 single point in VASP, after one in r²SCAN+rVV10, 3 runs (12 atoms): 124 to 157 s each on 8 vCPUs (AMD EPYC).", "a crystal's HSE06 single point in VASP, after one in r²SCAN+rVV10 (12 atoms): 361 s on 16 vCPUs (AMD EPYC).", "a crystal's HSE06 single point in VASP, after one in r²SCAN+rVV10, 2 runs (12 atoms): 583 to 599 s each on 32 vCPUs (AMD EPYC).", "a crystal's r²SCAN+rVV10 relaxation in VASP, with steps from PET-MAD (12 atoms): 473 s on 16 vCPUs (AMD EPYC).", "a crystal's single points in VASP, in r²SCAN+rVV10, r²SCAN, PBEsol and the LDA, with Bader's charges by critic2 (12 atoms): 176 s on 16 vCPUs (AMD EPYC).", "a film's r²SCAN+rVV10 single point in VASP, as a triplet (36 atoms): 1,358 s on 16 vCPUs (AMD EPYC).", "a molecule's r²SCAN+rVV10 relaxation in VASP, and its single points in the other functionals (4 atoms): 344 s on 16 vCPUs (Intel Xeon)."]}